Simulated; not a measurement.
{"formula": "Gd2O3", "space_group": "Ia-3", "property": "pair of antisites", "of": {"defect": "Gd and O on each other's sites", "charge": 0}, "method": {"name": "r²SCAN supercell, relaxed in a fixed cell", "program": "dft", "known_error": "It wasn't checked against measurement; in seven tests a larger cell changed it by up to 0.34 eV, and may change it by more where the two atoms aren't neighbours or leave their sites."}, "notes": ["Only the neutral defect was calculated, though in a crystal with a gap a charged one may cost less.", "An element's sites are numbered in the order in which the structure lists them.", "The remaining notes are on the crystal's structure and ground state.", "The gap in r²SCAN is typically 20 to 30% too narrow, by our tests.", "r²SCAN can choose the wrong magnetic order, or give one to a crystal that really has none."], "caution": "The crystal's structure or ground state is in some doubt; see the notes after the results.", "structure": {"cell": {"a": 10.801}, "sites": [["Gd", "8a", 0, 0, 0], ["Gd", "24d", 0.2814, 0, 0.25], ["O", "48e", 0.0993, 0.1408, 0.6293]], "relaxed_in": "r²SCAN", "starting_structure": "a measured one from the Crystallography Open Database"}, "values": {"energy_to_exchange_two_nearby_atoms_eV": null}, "ground_state": {"method": "r²SCAN", "program": "dft", "energy_above_hull_meV_per_atom": 0, "magnetic_order": "ferrimagnetic", "kind_of_order_is_decided_in_this_method": false}, "notes_on_the_results": {"notes": ["Its energy isn't settled. It moves atoms over 5.0 Å away by up to 0.6 Å, so the whole supercell is changing its structure. In a supercell of 80 atoms that repeats every 10.8 Å, the calculation gave 13.00 eV for the exchange of Gd2–O (4.57 Å). A lone swap's energy in this crystal may be very different, so nothing here counts as a value. A learned potential (PET-OMat) gave DFT its first guess.", "The remaining notes are on the crystal's structure and ground state.", "The magnetic order is undecided, since the lowest states are too close to rank with confidence. Its opposed Gd moments are equal, as in an antiferromagnet, and it counts as ferrimagnetic only because no symmetry relates their sites."]}, "run_times": {"this_property": ["The learned potential PET-OMat, relaxations of a supercell with an antisite pair, 2 runs (80 atoms): 79 s (12 defect positions) and 2.4 min (33 defect positions) on 16 vCPUs.", "r²SCAN relaxation in a fixed cell, 41 runs (80 atoms, 4 k-points, spin-polarised): from 4.5 min (4 steps) to 2.1 h (27 steps) on 16 vCPUs, summing to 31 h.", "r²SCAN single point, 36 runs (spin-polarised): from 56 s (40 atoms, 54 k-points) to 25 min (80 atoms, 3×3×3 k-mesh) on 16 vCPUs, summing to 2.4 h.", "r²SCAN single point (40 atoms, 2×2×2 k-mesh, spin-polarised): 96 s on 4 vCPUs (Intel Xeon).", "Together these used 536 vCPU-hours.", "Its runs, timed or not, include those on the perfect crystal."]}}